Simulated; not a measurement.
{"material": "amorphous Si₇₄B₁₇Ge₉ oxide", "family": "silicate glasses and oxynitrides", "design": {"base": "Si", "second": "B", "second_percent": 17, "third": "Ge", "third_percent": 9, "fourth": null, "fourth_percent": 0, "nitrogen": 0}, "nominal_atomic_percent": {"B": 5.83, "Ge": 3.09, "O": 65.69, "Si": 25.39}, "method": "The learned potential PET-MAD-S 1.6 cooled 6 melts of about 101 atoms (starting temperature 4500 K) at 120 K/ps, with its pressure corrected to DFT's, to 45% of their starting temperature, and then to 300 K in a few ps. r²SCAN+rVV10 then relaxed each glass's atoms and volume at 0 K. Springs kept the hot anions from pairing. So fast a quench leaves more disorder than a real glass has, and the composition may really crystallise or unmix. VASP then calculated the cells in r²SCAN+rVV10 at one k-point, without spin. A cell counts as relaxed if no force is over 0.15 eV/Å. A learned potential proposes how the ions follow a strain or a field, and directions in which it slides are pinned. That can leave one cell's modulus a fifth too high. The moduli are Voigt's averages, an upper bound. Neighbours are counted within 1.32 times the cation's usual distance to its three nearest anions, and their means are over the cations. The mean bond length averages each kind of bond's median. The formation energy is from the elements' crystals and molecules, whose runs had their own cutoff and k-meshes, with no correction. The electrons' responses are plain r²SCAN's. The spectrum is of independent electrons on a finer mesh, with the empty bands raised by HSE06's shift. Tauc's line is fitted where α is 30,000 to 200,000 per cm, and no gap is given where it ends well below the cells' lowest transitions. The index is at 633 nm, from ε∞ in a finite field, with that spectrum's dispersion.", "check_against_measurements": {"summary": "Against measurements on dense films and bulk glasses of oxides and oxynitrides, this method's mean error, and its root-mean-square error in a change, were: density 1% low and 5% (45 cases); Young's modulus 18% low and 21% (29 cases); index 1% high and 3% (34 cases); dielectric constant κ 3% low and 37% (76 cases); Tauc gap 13% low and 23% (31 cases, and 1 with no value). Over amorphous materials of all sorts, they were 1% high and 2% for 50 bond lengths, and 1% high and 13% for 53 coordination numbers. No formation energy or thermal conductivity was compared.", "properties": {"density": {"bar": "met", "least_change_taken_as_resolved": "12%"}, "Young's modulus": {"bar": "missed, with an error in a change of 21% (23% among films), against a bar of 11% and 64% for predicting no change", "least_change_taken_as_resolved": "26%"}, "refractive index": {"bar": "missed, with an error in a change of 4.1% among films, against a bar of 3.5% and 19% for predicting no change", "least_change_taken_as_resolved": "7%"}, "dielectric constant κ": {"bar": "missed, with an error in a change of 37% (45% among films), against a bar of 15% and 90% for predicting no change", "least_change_taken_as_resolved": "57%"}, "Tauc gap": {"bar": "missed, with an error in a change of 23%, against a bar of 9% and 39% for predicting no change", "least_change_taken_as_resolved": "26%"}, "mean bond length": {"bar": "missed, with an error in a change of 2.7% among films, against a bar of 2% and 22% for predicting no change", "least_change_taken_as_resolved": "4%"}, "mean coordination number": {"bar": "missed, with an error in a change of 13% (15% among films), against a bar of 10% and 69% for predicting no change", "least_change_taken_as_resolved": "17%"}}}, "density_g_per_cm3": {"mean": 2.287, "standard_error": 0.056, "cells": 6}, "youngs_modulus_gpa": {"mean": 57.127, "standard_error": 2.485, "cells": 6}, "refractive_index": {"mean": 1.474, "standard_error": 0.014, "cells": 4}, "static_dielectric_constant": {"mean": 3.861, "standard_error": 0.114, "cells": 4}, "tauc_gap_ev": {"mean": 6.123, "standard_error": 0.356, "cells": 4}, "mean_coordination": {"mean": 3.822, "standard_error": 0.008, "cells": 6}, "mean_bond_length_angstrom": {"mean": 1.597, "standard_error": 0.001, "cells": 6}, "formation_energy_ev_per_atom": {"mean": -2.791, "standard_error": 0.006, "cells": 6}, "reuss_lower_bound_on_youngs_modulus_gpa": 49.04, "neighbours": {"B": {"O": {"number": 2.972, "median_distance_angstrom": 1.368}}, "Ge": {"O": {"number": 4.0, "median_distance_angstrom": 1.743}}, "O": {"B": {"number": 0.269, "median_distance_angstrom": 1.368}, "Ge": {"number": 0.181, "median_distance_angstrom": 1.743}, "Si": {"number": 1.548, "median_distance_angstrom": 1.62}}, "Si": {"O": {"number": 4.0, "median_distance_angstrom": 1.62}}}, "spectrum": {"note": "Near and below the gap it includes the defect states that so fast a quench leaves.", "photon_energy_ev": [5.1, 5.6, 6.1, 6.6, 7.1, 7.6, 8.1, 8.6, 9.1], "epsilon_2": [0.0, 0.0, 0.003, 0.01, 0.053, 0.13, 0.288, 0.321, 0.395]}, "notes_on_the_results": {"remarks": ["HSE06's highest filled and lowest empty levels at Γ, which may be a defect's, lie 7.04, 6.92, 5.81, 5.95 eV apart in the cells. It puts the six levels on each side of the gap 1.26 eV further apart, on average, than r²SCAN does.", "Tauc's line is fitted to the cells' mean r²SCAN spectrum of independent electrons, raised by that much, where α is 30,000 to 200,000 cm⁻¹. α first reaches 10,000 cm⁻¹ at 7.10 eV and 100,000 cm⁻¹ at 8.95 eV.", "The cells' own indices are 1.436, 1.501, 1.468, 1.491, and those cells' mean density is 2.294 g/cm³."]}, "run_times": ["melt and quench on the learned potential PET-MAD-S 1.6 (with VASP's single points, to correct its pressure), 6 runs (99 to 102 atoms): 6,474 to 9,592 s each on 4 vCPUs (AMD EPYC).", "r²SCAN+rVV10 relaxation in VASP, 6 runs (99 to 102 atoms): 583 to 1,943 s each on 16 vCPUs (AMD EPYC).", "r²SCAN response to a field in VASP, 4 runs (99 to 102 atoms): 1,254 to 2,352 s each on 16 vCPUs (AMD EPYC, Intel Xeon).", "r²SCAN+rVV10 force constants in VASP, 4 runs (99 to 102 atoms): 977 to 1,441 s each on 16 vCPUs (AMD EPYC).", "r²SCAN+rVV10 elastic constants in VASP, 6 runs (99 to 102 atoms): 1,922 to 2,957 s each on 16 vCPUs (AMD EPYC).", "HSE06 levels in VASP, 4 runs (99 to 102 atoms): 161 to 181 s each on 16 vCPUs (AMD EPYC, Intel Xeon).", "r²SCAN optical spectrum in VASP, 4 runs (99 to 102 atoms): 696 to 1,781 s each on 16 vCPUs (AMD EPYC).", "r²SCAN response to a field in VASP (again, by damped steps, as the Born charges had missed their sum rule), 3 runs (99 to 102 atoms): 2,292 to 2,994 s each on 16 vCPUs (AMD EPYC)."]}